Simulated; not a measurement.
{"material": "amorphous SiO₂/largely crystalline HfO₂ with an oxide layer of 50% Ce and 50% Ti", "family": "dipole layers between amorphous silica and largely crystalline hafnia", "design": {"dopant": "Ti", "codopant": "Ce", "share": 50}, "added_cations_1e14_per_cm2": {"Ce": 3.63, "Ti": 3.63}, "method": "Learned potentials made this structure. NEP89 quenched the two films, and PET-MAD relaxed them, and then, with every mass set to 25 u, melted the middle of the stack at 5000 K, held it at 3200 K for 4.5 ps, cooled it to 1400 K in 9 ps and then to 100 K, and relaxed it. r²SCAN in our DFT code at 500 eV (PAW, Γ point, dipole correction) then relaxed it for up to 12 steps, towards 0.12 eV/Å. Atoms tagged 0 stayed where the potentials put them, and those tagged 2 moved as one body. The undoped stacks' and crystalline oxides' values were calculated beforehand in our DFT code, with the same PAW files. A threshold shift is the vacuum step of a blank, which is the same stack with a layer of HfO₂, less this stack's.", "check_against_measurements": {"summary": "This method missed its check against measured shifts twice. At first, against the stack with no layer, only three of La, Al, Y, Mg and Sc had the right sign, where four were asked. The blank was brought in after that, and Ti, Ta, Sr and three lanthanides were tried, the last with Y standing in for them in the melt. Differences between layers were then 0.32 V off (root mean square), where 0.25 was allowed and predicting no change gives 0.44. Against the blank, ten of the 11 shifts were too negative, and two of the three measured as positive weren't reproduced. The most negative shift was about twice the largest reported for it, and for the four new elements with negative measured shifts, differences were no better than predicting none. So the check supports a large change's direction, and not its size. Most measured doses are unknown, and two values are inferred from abstracts. The other elements, and the gap, thickness and energy, are unchecked.", "properties": {"threshold shift": {"bar": "missed, with differences between layers 0.32 V off, where 0.25 was allowed and predicting no change gives 0.44, and two of three measured positive shifts not reproduced", "least_change_taken_as_resolved": "0.75 V"}}}, "limits": "There is no silicon channel, gate metal or fixed charge, and the layer was put at the interface by hand. The potentials have no explicit long-range electrostatics. PET-MAD's energies favour large dipoles more than r²SCAN's do, so it probably exaggerates differences between layers. The slab's free faces can set its gap. The melt's height is fixed by an assumed volume for each oxide, which the added thickness mostly repeats.", "zero_of_the_shifts": "The blank only adds HfO₂ to HfO₂, which should shift nothing, yet its vacuum step lies 0.26 ± 0.05 V from that of the stack with no layer, for an unknown cause. So the zero of these shifts is unsure by about that much, and those from the blank were mostly more negative than the measured ones.", "cells": 124, "threshold_shift_V": {"mean": -0.348, "standard_error": 0.055}, "added_thickness_angstrom": {"mean": 2.732, "standard_error": 0.023}, "slab_gap_r2SCAN_plus_HSE06_opening_eV": {"mean": 2.672, "standard_error": 0.063}, "energy_per_cation_from_crystalline_oxide_eV": {"mean": 0.35, "standard_error": 0.033}, "single_cells_shifts_V": [-0.41, -0.45, -0.38, -0.25, 0.65, -0.65, -0.8, -1.29, -0.95, -0.24, -1.25, 1.05, -0.37, -0.2, -0.59, -1.54, -0.7, -0.79, -0.44, 0.42, 0.14, 0.01, -0.14, 0.41, -1.12, -1.43, -1.26, -0.48, -0.78, -1.82, -0.24, -0.14, 0.07, -1.07, -0.65, 0.02, -0.14, 0.07, 0.13, 0.23, -0.42, -0.49, -0.1, 0.82, 0.07, -0.37, 0.87, -0.44, -0.56, -0.19, 0.25, 0.15, -0.24, -0.53, -1.0, -0.06, -0.24, -1.36, -0.24, -0.25, -0.52, -0.36, 0.28, -0.14, -1.23, -0.46, -0.82, 1.04, -0.27, -0.94, 0.55, -0.33, 0.43, -0.96, -0.39, -1.73, -1.1, 0.38, -0.73, -1.04, 0.03, -0.83, -0.08, -0.01, -0.74, -1.47, -0.33, 0.15, -0.72, -0.54, 0.61, 0.12, -0.39, 0.34, -0.89, -1.74, -1.41, -0.24, -0.13, -0.36, -0.59, -0.29, 0.29, -0.21, -0.29, -0.7, 0.8, -1.84, 0.14, -0.6, 0.32, 0.05, 0.02, -0.25, -0.54, -0.02, -1.16, -0.22, 0.85, -0.15, -0.32, 0.31, -0.7, 0.64], "report": "Means over 124 cells, each ± its standard error. Learned potentials melted, quenched and relaxed them, and r²SCAN relaxed their middles further.\nLeft out: 4 because the gap was under 0.2 eV.\nThreshold shift from the blank: −0.35 ± 0.06 V. Single cells scatter by 0.61 V, with quartiles of −0.71, −0.31 and +0.03 V.\nThat is a dipole of −0.13 ± 0.02 D for each added cation, counted positive where the hafnia's side is positive.\nFrom the stack with no layer, the shift would be −0.08 ± 0.06 V. The check against measurements didn't settle which zero is better.\nFormal ionic charges on the same atoms, with no electronic screening, would give −1.74 ± 0.32 V from the blank.\nIn 3 of the cells, HSE06 at fixed atoms moves the shift by −0.05 ± 0.00 V. That isn't included.\nNo measured shift was compared for Ce.\nMeasured with Ti alone, in other stacks: about +0.25 V for 1 nm of its oxide (Maeng et al., Applied Physics Letters 96, 082905, 2010).\nCe: effective coordination number 4.9, with Ce–O bonds of 2.22 Å. Of its oxygens, 37% also bind Si and 52% Hf. Its depths have a standard deviation of 2.2 Å.\nTi: effective coordination number 4.4, with Ti–O bonds of 1.87 Å. Of its oxygens, 31% also bind Si and 52% Hf. Its depths have a standard deviation of 2.0 Å.\nAgainst the stack with no layer, Si–O–Si bridges change by −2.8 ± 0.2 a cell, and oxygens on just one Si by +5.8 ± 0.4. Against the blank, whose HfO₂ itself opens about two bridges, they change by −0.7 ± 0.2 and +1.7 ± 0.4.\nThickness added to the stack with no layer: +2.73 ± 0.02 Å. The melt was held 2.68 Å taller, by an assumed 36.9 Å³ for each added cation with its oxygen, so this thickness mostly repeats an input.\nGap of the whole slab: 2.67 ± 0.06 eV, against 5.09 in the blank. It is r²SCAN's mean of 1.27 eV, plus the 1.40 eV that HSE06 adds in 3 of the cells.\nIn r²SCAN the highest filled state lies 93% on O, with 49% in the two unmelted outer layers. In r²SCAN the lowest empty state lies 96% on Ce, with 0% in the two unmelted outer layers. A state's shares are as our DFT code divides it among the atoms, and another division would give other shares.\nEnergy to take in a cation from CeO₂ (space group 225, relaxed in r²SCAN in VASP) and TiO₂ (space group 136, relaxed in r²SCAN in VASP): +0.35 ± 0.03 eV. It includes what the fast quench leaves in the glass.\nr²SCAN's root mean square force on the melted atoms was 0.26 eV/Å before it relaxed them. The largest force left in a cell has a median of 0.10 eV/Å, and is at most 1.91.", "run_times": ["melt and quench of 2 cells with the learned potential PET-MAD, 64 runs (168 atoms): 2,435 to 5,540 s each on 4 vCPUs (AMD EPYC, Intel Xeon).", "r²SCAN relaxation in our DFT code, 128 runs (168 atoms): 388 to 6,854 s each on 16 vCPUs (AMD EPYC, Intel Xeon).", "HSE06 single point in our DFT code, 3 runs (168 atoms): 588 to 840 s each on 16 vCPUs (AMD EPYC)."]}